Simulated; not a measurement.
{"formula": "ScFeGa2", "space_group": "Pnma", "property": "orbital make-up of the electronic states", "method": {"name": "r²SCAN, with Löwdin's projections of the states", "program": "our DFT code", "known_error": "In our tests on 61 crystals, our DFT code and VASP agreed within 0.05 eV on a centre and 1 point on a share nine times in ten, but another choice of orbitals often changes a share by 10 to 60% of itself, and typically moves a centre by 0.1 eV, or by 0.3 for an early metal's d and 0.7 for a metal's p."}, "notes": ["Our DFT code projects the states on free atoms' orbitals, made orthogonal by Löwdin's method, and our own script averages over energy, so counts and shares are approximate.", "A shell's centre is the mean energy of the middle 80% of its filled states, over all its element's atoms, and its marks are the means around their 10% and 90% points. Its count includes its share of the bonds, so a formally empty shell has one too.", "Energies are from the Fermi level, and states are counted down to −12 eV, or −17 for Sc 3d, Ga 4s and Ga 4p. A shell may have gaps between its marks, so its centre is a mean and needn't be a level. Weight in a distant band can pull a mark far out, and the centre too.", "Densities of states are of both spins, and are converged to about 5%, except beside narrow peaks and in dips. Those at the Fermi level are averaged over about 0.1 eV, so beside a steep edge they take in its tail.", "The rest of the states lies in shells that aren't named, such as most elements' outer s, or in no orbital, as between the atoms. Most metals' empty p shells aren't projected on, so their neighbours' counts and shares take in part of that weight.", "The d shell of Sc is wide enough to take in part of the neighbours' states, so its weight in the filled states and at the Fermi level can be too high.", "The remaining notes are on the crystal's structure and ground state.", "r²SCAN puts the magnetic metals Cr, Fe and Co too low in energy beside many of their compounds, so one that has been made can seem unstable, most of all where that element is among its competing phases.", "r²SCAN can give a metal moments that are too large, or that the real one lacks, and can choose the wrong order."], "values": {"filled_shells": {"Sc 3d": {"electrons_per_atom": 1.9, "centre_eV": -1.94, "lower_mark_eV": -5.9, "upper_mark_eV": -0.3}, "Fe 3d": {"electrons_per_atom": 6.7, "centre_eV": -2.5, "lower_mark_eV": -4.0, "upper_mark_eV": -0.6}, "Ga 4s": {"electrons_per_atom": 1.1, "centre_eV": -6.87, "lower_mark_eV": -9.8, "upper_mark_eV": -2.7}, "Ga 4p": {"electrons_per_atom": 2.5, "centre_eV": -3.19, "lower_mark_eV": -7.6, "upper_mark_eV": -0.8}}, "states_at_the_fermi_level_per_eV_per_atom": 0.42, "mean_states_per_eV_per_atom_in_ranges_from_the_fermi_level": {"−1.5 to 0 eV": 0.7, "−0.3 to 0 eV": 0.48, "0 to 0.3 eV": 0.39, "0 to 1.5 eV": 0.6}, "shares_at_the_fermi_level_percent": {"Fe 3d": 38, "Sc 3d": 32, "Ga 4p": 23, "Ga 4s": 2, "the rest": 5}, "states_at_the_fermi_level_per_eV_per_atom_of_its_element": {"Sc 3d": 0.54, "Fe 3d": 0.64, "Ga 4s": 0.015, "Ga 4p": 0.19}}, "structure": {"cell": {"a": 6.726, "b": 3.988, "c": 9.607}, "sites": [["Sc", "4c", 0.2175, 0.25, 0.1763], ["Fe", "4c", 0.4502, 0.25, 0.921], ["Ga", "4c", 0.0788, 0.25, 0.8325], ["Ga", "4c", 0.2838, 0.25, 0.4679]], "relaxed_in": "r²SCAN", "starting_structure": "a calculated one from the Alexandria database"}, "ground_state": {"method": "r²SCAN", "program": "our DFT code", "energy_above_hull_meV_per_atom": 49, "magnetic_order": "ferromagnetic"}, "notes_on_the_results": {"notes": ["Within 1.5 eV of the Fermi level the density of states, per eV and atom and averaged over about 0.1 eV, is highest (1.21) at +1.35 eV. Within 1.5 eV of the Fermi level it is lowest (0.29) at +0.65 eV."]}, "run_times": {"this_property": ["Our DFT code, r²SCAN single point with density of states (16 atoms, 216 k-points, 1,190-point k-mesh for the density of states, spin-polarised): 2.5 min on 16 vCPUs (Intel Xeon)."]}}